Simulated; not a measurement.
{"formula": "InGaAs2", "space_group": "I-42d", "property": "surface energy and band edges", "of": {"face": "(1 0 1)", "termination": "half a plane of As, with In at 0.66 Å beneath it as cut"}, "method": {"name": "r²SCAN+rVV10 on a slab, with HSE06 for the band edges that are marked so", "program": "dft", "known_error": "In our tests on ten faces, ionisation energies were on average 0.4 eV off in HSE06 and 0.8 in r²SCAN, and up to 1.1 and 1.7 too low (MgO), and seven faces' affinities 0.3 and 0.4 eV off on average, and up to 0.9 and 1.2; the surface energy is untested."}, "notes": ["The cut leaves half of one plane on each side, and a face that ends in a whole plane can have very different values.", "The cut breaks 7.8 In–As (2.63 Å) and 2.6 Ga–As (2.45 Å) bonds per nm², for the two new faces together.", "The slab is bare and stoichiometric. A learned potential (PET-OMat) chose its cut and starting positions, from which r²SCAN+rVV10 relaxed it, with its middle held. A reconstruction may have been missed."], "caution": "Some of these results are doubtful; see the notes after them.", "values": {"surface_energy_J_per_m2": 0.97, "ionisation_energy_eV": 4.84, "electron_affinity_eV": 4.32, "ionisation_energy_hse06_eV": 4.95, "electron_affinity_hse06_eV": 4.09, "gap_at_face_eV": 0.51, "tensile_surface_stress_averaged_over_directions_N_per_m": 1.6, "outer_atoms_move_out_from_slab_middle_A": {"As": -0.28}}, "structure": {"cell": {"a": 5.875, "c": 11.654}, "sites": [["In", "4a", 0, 0, 0], ["Ga", "4b", 0, 0, 0.5], ["As", "8d", 0.2757, 0.25, 0.125]], "relaxed_in": "r²SCAN+rVV10", "starting_structure": "a calculated one from the Alexandria database", "slab": {"atoms": 64, "thickness_A": 21.0, "surface_cell": {"a": 5.88, "b": 13.05, "gamma": 90.0}}}, "ground_state": {"method": "r²SCAN+rVV10", "program": "dft", "energy_above_hull_meV_per_atom": 8, "magnetic_order": "none"}, "notes_on_the_results": {"notes": ["Relaxing forms new As–As bonds of 2.56 Å.", "It moves In atoms by up to 1.3 Å, so the values are of a face that has rearranged, and may no longer end as it was cut.", "Another cut of this face gives 1.05 J/m².", "The remaining notes are on the crystal's structure and ground state.", "Only estimates put some other structures of this formula higher, so one may still be lower. They rest partly on a stored DFT result in the DFT code's r²SCAN, shifted by a fit to the scale of the DFT code's r²SCAN+rVV10, and partly on a structure that a learned potential relaxed, and DFT didn't.", "At its size, the gap in r²SCAN+rVV10 is typically 20 to 40% too narrow, by our tests, and can be under half the real one."]}, "run_times": {"this_property": ["The learned potential PET-OMat, first guess at the structure, which DFT may not use (8 atoms): 7 s on 4 vCPUs (Intel Xeon).", "The learned potential PET-OMat, screening and relaxations of candidate slabs, 4 runs (at most 128 atoms): from 42 s (1 face) to 5.4 min (13 faces) on 16 vCPUs, summing to 8.1 min.", "r²SCAN+rVV10 relaxation in a fixed cell, 8 runs (cell with vacuum): from 31 s (24 atoms, 16 k-points, 4 steps) to 2.5 min (48 atoms, 8 k-points, 13 steps) on 16 vCPUs (AMD EPYC), summing to 14 min.", "r²SCAN+rVV10 single point, 12 runs: from 15 s (16 atoms, 90 k-points) to 1.8 min (64 atoms, 15 k-points, cell with vacuum) on 16 vCPUs (AMD EPYC), summing to 10 min.", "r²SCAN+rVV10 single point, 3 runs: from 18 s (8 atoms, 144 k-points) to 48 s (16 atoms, 105 k-points) on 4 vCPUs (AMD EPYC), summing to 1.8 min.", "r²SCAN+rVV10 single point with band energies, 4 runs (cell with vacuum): from 2.0 min (40 atoms, 16 k-points, bands at 20 k-points) to 5.7 min (64 atoms, 15 k-points, bands at 18 k-points) on 16 vCPUs (AMD EPYC), summing to 13 min.", "r²SCAN+rVV10 single point with band energies, 2 runs (8 atoms, bands at 1 k-point): 7 s (5×5×5 k-mesh) and 9 s (75 k-points) on 4 vCPUs (AMD EPYC).", "HSE06 single point (8 atoms, 75 k-points): 14 s on 16 vCPUs (AMD EPYC).", "HSE06 single point, 2 runs (cell with vacuum): 6.2 min (24 atoms, 9 k-points) and 69 min (48 atoms, 6 k-points) on 16 vCPUs (AMD EPYC).", "HSE06 single point, 2 runs (48 atoms, 6 k-points, cell with vacuum): 41 to 44 min each on 32 vCPUs (AMD EPYC).", "Together these used 78 vCPU-hours.", "These runs were for 4 cuts of its faces together."]}}